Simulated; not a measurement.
{"formula": "Y2RhSi2", "space_group": "C2/m", "property": "shifts of the vibrations at Γ with pressure", "method": {"name": "harmonic modes at Γ, from force constants by displacements in r²SCAN, in cells with 2% less and more volume, with the shape and atoms relaxed, in the same magnetic order", "program": "The DFT code, with our own scripts for the modes and their slopes", "known_error": "In our only test on a metal, Sb, the slope was nearly twice the measured one, while in 14 insulators without moments, half of 62 measured slopes, all under 10 cm⁻¹ per GPa, were met within 0.4."}, "notes": ["A Grüneisen parameter is −d ln ν/d ln V, and a slope is that times the frequency over the bulk modulus, both at zero pressure and 0 K.", "In our tests, two codes' Grüneisen parameters differed by up to 0.15 for lines above 170 cm⁻¹, and mostly by up to 0.4 for those from 90 to 150, and none under 90 was compared. For a line near 90 cm⁻¹ that pressure softens fast, they were −5.9 and −4.4.", "In our tests on 20 non-magnetic metals in r²SCAN, 1.5 times the k-points along each axis changed the highest line's Grüneisen parameter by 3% or less in 18, and by 10 and 14% in the other two.", "The cell's angles change too, so the axes' changes needn't add up to the volume's.", "The k-points can move a metal's low modes far: in our tests a denser mesh raised one by half in one metal, and made a large imaginary one real in another.", "The remaining notes are on the crystal's structure and ground state.", "r²SCAN can give a metal moments that are too large, or that the real one lacks, and can choose the wrong order."], "caution": "Some of these results are doubtful; see the notes after them.", "structure": {"cell": {"a": 10.627, "b": 4.199, "c": 10.063, "beta": 119.04}, "sites": [["Y", "4i", 0.0031, 0, 0.1776], ["Y", "4i", 0.1861, 0, 0.6043], ["Rh", "4i", 0.2714, 0, 0.1205], ["Si", "4i", 0.3576, 0, 0.9352], ["Si", "4i", 0.4943, 0, 0.6231]], "relaxed_in": "r²SCAN", "starting_structure": "a calculated one from the Materials Project"}, "values": {"highest_mode_slope_cm-1_per_GPa": 4.2, "highest_mode_gruneisen_parameter": 1.32, "least_gruneisen_parameter_of_modes_from_50_cm-1": 1.0, "modes": [{"frequency_cm-1": 104, "symmetry": "Bu", "allowed_in": "infrared", "gruneisen_parameter": 1.0, "slope_cm-1_per_GPa": 0.9, "kinetic_energy_and_motion": "Y 47%, Rh 37%, Si 16%"}, {"frequency_cm-1": 105, "symmetry": "Au", "allowed_in": "infrared", "gruneisen_parameter": 1.7, "slope_cm-1_per_GPa": 1.6, "kinetic_energy_and_motion": "Y 50%, Rh 39%"}, {"frequency_cm-1": 115, "symmetry": "Ag", "allowed_in": "Raman", "gruneisen_parameter": 1.6, "slope_cm-1_per_GPa": 1.7, "kinetic_energy_and_motion": "Y 66%, Rh 27%"}, {"frequency_cm-1": 124, "symmetry": "Bg", "allowed_in": "Raman", "gruneisen_parameter": 1.2, "slope_cm-1_per_GPa": 1.4, "kinetic_energy_and_motion": "Rh 73%, Y 20%"}, {"frequency_cm-1": 132, "symmetry": "Ag", "allowed_in": "Raman", "gruneisen_parameter": 1.4, "slope_cm-1_per_GPa": 1.7, "kinetic_energy_and_motion": "Y 65%, Rh 26%"}, {"frequency_cm-1": 135, "symmetry": "Ag", "allowed_in": "Raman", "gruneisen_parameter": 1.8, "slope_cm-1_per_GPa": 2.2, "kinetic_energy_and_motion": "Rh 59%, Y 37%"}, {"frequency_cm-1": 141, "symmetry": "Bu", "allowed_in": "infrared", "gruneisen_parameter": 1.7, "slope_cm-1_per_GPa": 2.2, "kinetic_energy_and_motion": "Y 76%, Rh 18%"}, {"frequency_cm-1": 145, "symmetry": "Bg", "allowed_in": "Raman", "gruneisen_parameter": 1.8, "slope_cm-1_per_GPa": 2.4, "kinetic_energy_and_motion": "Y 72%, Rh 20%"}, {"frequency_cm-1": 147, "symmetry": "Bu", "allowed_in": "infrared", "gruneisen_parameter": 1.8, "slope_cm-1_per_GPa": 2.4, "kinetic_energy_and_motion": "Y 72%, Rh 25%"}, {"frequency_cm-1": 151, "symmetry": "Ag", "allowed_in": "Raman", "gruneisen_parameter": 1.4, "slope_cm-1_per_GPa": 2.0, "kinetic_energy_and_motion": "Y 50%, Rh 45%"}, {"frequency_cm-1": 157, "symmetry": "Bg", "allowed_in": "Raman", "gruneisen_parameter": 1.6, "slope_cm-1_per_GPa": 2.3, "kinetic_energy_and_motion": "Y 98%"}, {"frequency_cm-1": 160, "symmetry": "Au", "allowed_in": "infrared", "gruneisen_parameter": 1.7, "slope_cm-1_per_GPa": 2.5, "kinetic_energy_and_motion": "Y 80%, Rh 19%"}, {"frequency_cm-1": 161, "symmetry": "Ag", "allowed_in": "Raman", "gruneisen_parameter": 1.4, "slope_cm-1_per_GPa": 2.0, "kinetic_energy_and_motion": "Y 62%, Rh 33%"}, {"frequency_cm-1": 168, "symmetry": "Bu", "allowed_in": "infrared", "gruneisen_parameter": 1.5, "slope_cm-1_per_GPa": 2.3, "kinetic_energy_and_motion": "Y 55%, Rh 41%"}, {"frequency_cm-1": 182, "symmetry": "Ag", "allowed_in": "Raman", "gruneisen_parameter": 1.42, "slope_cm-1_per_GPa": 2.4, "kinetic_energy_and_motion": "Y 94%"}, {"frequency_cm-1": 234, "symmetry": "Bu", "allowed_in": "infrared", "gruneisen_parameter": 2.13, "slope_cm-1_per_GPa": 4.6, "kinetic_energy_and_motion": "Si 78%, Y 20%"}, {"frequency_cm-1": 257, "symmetry": "Ag", "allowed_in": "Raman", "gruneisen_parameter": 2.1, "slope_cm-1_per_GPa": 4.9, "kinetic_energy_and_motion": "Si 90%; stretches Rh–Si"}, {"frequency_cm-1": 265, "symmetry": "Bu", "allowed_in": "infrared", "gruneisen_parameter": 1.68, "slope_cm-1_per_GPa": 4.1, "kinetic_energy_and_motion": "Si 88%"}, {"frequency_cm-1": 272, "symmetry": "Bu", "allowed_in": "infrared", "gruneisen_parameter": 1.44, "slope_cm-1_per_GPa": 3.6, "kinetic_energy_and_motion": "Si 83%; stretches Rh–Si"}, {"frequency_cm-1": 290, "symmetry": "Bg", "allowed_in": "Raman", "gruneisen_parameter": 1.34, "slope_cm-1_per_GPa": 3.6, "kinetic_energy_and_motion": "Si 91%"}, {"frequency_cm-1": 290, "symmetry": "Bu", "allowed_in": "infrared", "gruneisen_parameter": 1.15, "slope_cm-1_per_GPa": 3.0, "kinetic_energy_and_motion": "Si 89%"}, {"frequency_cm-1": 293, "symmetry": "Ag", "allowed_in": "Raman", "gruneisen_parameter": 1.79, "slope_cm-1_per_GPa": 4.8, "kinetic_energy_and_motion": "Si 90%"}, {"frequency_cm-1": 294, "symmetry": "Au", "allowed_in": "infrared", "gruneisen_parameter": 1.4, "slope_cm-1_per_GPa": 3.8, "kinetic_energy_and_motion": "Si 87%"}, {"frequency_cm-1": 325, "symmetry": "Ag", "allowed_in": "Raman", "gruneisen_parameter": 1.91, "slope_cm-1_per_GPa": 5.7, "kinetic_energy_and_motion": "Si 95%; stretches Rh–Si and Si–Si"}, {"frequency_cm-1": 330, "symmetry": "Au", "allowed_in": "infrared", "gruneisen_parameter": 1.48, "slope_cm-1_per_GPa": 4.5, "kinetic_energy_and_motion": "Si 85%; stretches Rh–Si"}, {"frequency_cm-1": 332, "symmetry": "Ag", "allowed_in": "Raman", "gruneisen_parameter": 1.95, "slope_cm-1_per_GPa": 5.9, "kinetic_energy_and_motion": "Si 94%; stretches Si–Si and Rh–Si"}, {"frequency_cm-1": 348, "symmetry": "Bg", "allowed_in": "Raman", "gruneisen_parameter": 1.32, "slope_cm-1_per_GPa": 4.2, "kinetic_energy_and_motion": "Si 92%; stretches Rh–Si"}], "bulk_modulus_GPa": 109, "percent_change_of_axes_for_1_percent_of_volume": {"a": 0.39, "b": 0.28, "c": 0.33}}, "ground_state": {"method": "r²SCAN", "program": "dft", "energy_above_hull_meV_per_atom": 0, "magnetic_order": "ferromagnetic"}, "notes_on_the_results": {"notes": ["If it's really a metal, free electrons largely hide the infrared lines.", "A separate calculation of its harmonic spectrum, by frozen waves, found no imaginary mode at its own wavevectors."]}, "run_times": {"this_property": ["r²SCAN relaxation in a fixed cell, 7 runs (10 atoms, 480 k-points, spin-polarised): from 26 s (4 steps) to 68 s (5 steps) on 16 vCPUs (AMD EPYC), summing to 5.3 min.", "r²SCAN finite-difference Γ-point phonons with their ground state, 3 runs (10 atoms, 480 k-points, spin-polarised): 11 to 17 min each on 16 vCPUs, summing to 42 min.", "Together these used 13 vCPU-hours."]}}